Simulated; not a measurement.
{"formula": "ErO(OH)", "space_group": "P2_1/m", "property": "phonon spectrum", "method": {"name": "harmonic phonons by finite displacements in r²SCAN", "program": "Our DFT code for the forces and phonopy 4.13 for the interpolation, with our own scripts for the force constants and sums", "known_error": "In our tests of r²SCAN on insulators without moments, the highest optical frequency at Γ, without any longitudinal shift, was typically 1.3% from the measured one (91 crystals) and the entropy at 298 K 1.2% (62), with nine in ten within about 6 and 4%, but one soft polar mode was 30% too low."}, "notes": ["The force constants are from frozen waves at 16 distinct wavevectors, on a superlattice that is at least 13 Å across.", "The LO–TO splitting is from Born charges and ε∞ found by perturbation theory in our DFT code with r²SCAN.", "The optical frequencies at Γ are without the shift of the longitudinal modes.", "The sums over the modes are given whether or not the crystal survives to each temperature, and leave out anharmonicity and thermal expansion.", "The sums also lack the part of the 4f electrons that are held in the core.", "An instability between the calculated wavevectors could be missed, as could a weak one to a uniform strain.", "The Debye temperature is that of a Debye spectrum with the same mean frequency, and can lie far from the usual one, which rests on the sound waves.", "The dispersion's lines are in the reciprocal axes of the conventional cell, and run from Γ up to the wave that doubles the primitive cell. A point with * is interpolated, which is least sure for the lowest branches, and can make a real mode imaginary. At ζ = 0 the longitudinal modes have their shift for that direction.", "Wavevectors q are in the reciprocal axes of the conventional cell.", "Our tests of these vibrations against measurement had no crystal with a partly filled 4f shell in the core.", "The remaining notes are on the crystal's structure and ground state.", "Er is calculated as trivalent, with its 4f electrons held in the core, so their moment and levels are left out. Its PAW file is pslibrary's, regenerated with an added f projector that was set by agreement with VASP.", "The gap in r²SCAN is usually too narrow, but the 4f levels that are left out, above all Pr's and Tb's, can really lie inside a wide gap, and make the real one narrower still."], "structure": {"cell": {"a": 4.26, "b": 3.579, "c": 5.88, "beta": 109.17}, "sites": [["Er", "2e", 0.1671, 0.25, 0.3112], ["O", "2e", 0.7332, 0.25, 0.4478], ["O", "2e", 0.7504, 0.25, 0.9378], ["H", "2e", 0.5176, 0.25, 0.9195]], "relaxed_in": "r²SCAN", "starting_structure": "a calculated one from the Materials Project"}, "values": {"has_imaginary_modes": false, "highest_frequency_cm-1": 3816, "optical_frequencies_at_gamma_cm-1": [119, 127, 141, 200, 234, 268, 279, 283, 316, 348, 355, 407, 442, 465, 474, 521, 662, 672, 820, 3795, 3810], "highest_longitudinal_frequency_at_gamma_cm-1": 3816, "frequencies_at_zone_boundary_cm-1": {"q = (0, 0, 1/2)": [58, 65, 80, 117, 131, 145, 162, 235, 268, 285, 340, 342, 350, 359, 421, 437, 469, 522, 552, 663, 733, 820, 3795, 3810], "q = (1/2, 0, 1/2)": [86, 93, 105, 108, 119, 172, 182, 236, 306, 308, 338, 376, 381, 401, 420, 427, 438, 554, 561, 651, 711, 790, 3797, 3812], "q = (1/2, 0, 0)": [86, 87, 99, 122, 129, 166, 168, 240, 266, 276, 347, 355, 392, 404, 417, 429, 444, 563, 574, 652, 684, 789, 3797, 3813], "q = (0, 1/2, 1/2)": [106, 106, 111, 111, 189, 189, 257, 257, 330, 330, 338, 338, 399, 399, 424, 424, 466, 466, 529, 529, 800, 800, 3800, 3800], "q = (0, 1/2, 0)": [110, 110, 121, 121, 177, 177, 245, 245, 303, 303, 327, 327, 412, 412, 430, 430, 472, 472, 543, 543, 798, 798, 3800, 3800], "q = (1/2, 1/2, 1/2)": [121, 121, 137, 137, 200, 200, 235, 235, 326, 326, 343, 343, 361, 361, 398, 398, 480, 480, 599, 599, 794, 794, 3801, 3801], "q = (1/2, 1/2, 0)": [125, 125, 137, 137, 189, 189, 237, 237, 291, 291, 339, 339, 382, 382, 404, 404, 476, 476, 596, 596, 795, 795, 3801, 3801]}, "dispersion_cm-1": {"(ζ, 0, 0)": {"ζ = 0": [0, 0, 0, 119, 127, 141, 200, 234, 268, 280, 283, 322, 355, 407, 442, 465, 474, 521, 560, 662, 674, 820, 3795, 3815], "ζ = 1/8*": [27, 35, 53, 115, 130, 142, 197, 236, 266, 284, 294, 324, 360, 407, 438, 462, 462, 535, 560, 660, 675, 816, 3795, 3815], "ζ = 1/4": [53, 63, 97, 107, 132, 145, 189, 237, 263, 286, 320, 332, 374, 406, 424, 451, 453, 554, 562, 657, 678, 806, 3796, 3815], "ζ = 3/8*": [76, 81, 100, 118, 130, 156, 178, 239, 263, 281, 342, 345, 392, 398, 417, 440, 446, 562, 568, 653, 682, 794, 3796, 3814], "ζ = 1/2": [86, 87, 99, 122, 129, 166, 168, 240, 266, 276, 347, 355, 392, 404, 417, 429, 444, 563, 574, 652, 684, 789, 3797, 3813]}, "(0, ζ, 0)": {"ζ = 0": [0, 0, 0, 127, 141, 200, 230, 268, 279, 283, 284, 316, 349, 407, 442, 465, 474, 521, 592, 662, 672, 820, 3795, 3810], "ζ = 1/8*": [31, 40, 61, 134, 138, 195, 232, 265, 266, 288, 301, 318, 355, 406, 443, 446, 488, 517, 584, 651, 676, 825, 3795, 3809], "ζ = 1/4*": [61, 74, 111, 122, 160, 182, 243, 253, 261, 300, 314, 327, 376, 407, 423, 439, 498, 505, 569, 603, 713, 829, 3797, 3807], "ζ = 3/8*": [91, 99, 116, 137, 170, 176, 247, 247, 275, 314, 316, 333, 406, 411, 411, 432, 485, 494, 553, 555, 758, 822, 3798, 3803], "ζ = 1/2": [110, 110, 121, 121, 177, 177, 245, 245, 303, 303, 327, 327, 412, 412, 430, 430, 472, 472, 543, 543, 798, 798, 3800, 3800]}, "(0, 0, ζ)": {"ζ = 0": [0, 0, 0, 119, 127, 141, 200, 234, 268, 283, 283, 348, 355, 407, 415, 442, 465, 521, 555, 662, 737, 820, 3795, 3810], "ζ = 1/8*": [18, 21, 40, 112, 132, 139, 198, 234, 273, 282, 284, 348, 355, 401, 417, 442, 466, 521, 555, 662, 736, 820, 3795, 3810], "ζ = 1/4*": [34, 40, 78, 100, 132, 139, 189, 234, 277, 282, 293, 348, 356, 387, 419, 440, 468, 521, 554, 662, 735, 820, 3795, 3810], "ζ = 3/8*": [49, 57, 88, 112, 123, 143, 175, 234, 271, 284, 315, 348, 358, 366, 420, 438, 469, 522, 553, 662, 734, 820, 3795, 3810], "ζ = 1/2": [58, 65, 80, 117, 131, 145, 162, 235, 268, 285, 340, 342, 350, 359, 421, 437, 469, 522, 552, 663, 733, 820, 3795, 3810]}}, "density_of_states": {"bin_width_cm-1": 200, "percent_of_modes": [27, 31, 22, 7, 4, 0, 0, 0, 0, 0, 0, 0, 0, 0, 0, 0, 0, 0, 4, 4]}, "mean_frequency_cm-1": 642, "mean_frequency_by_element_cm-1": {"Er": 146, "O": 415, "H": 1591}, "debye_temperature_of_the_mean_frequency_K": 1231, "widest_gap_cm-1": 2951, "branch_groups": [{"branches": 22, "range_cm-1": [0, 844], "kinetic_energy_percent": {"O": 54, "Er": 27, "H": 19}}, {"branches": 2, "range_cm-1": [3795, 3816], "kinetic_energy_percent": {"H": 94}}], "zero_point_energy_meV_per_atom": 119.3, "vibrational_free_energy_meV_per_atom": {"50 K": 119, "100 K": 118, "200 K": 109, "298 K": 94, "600 K": 14, "1000 K": -142}, "vibrational_entropy_J_per_K_mol_atoms": {"50 K": 1.2, "100 K": 4.4, "200 K": 11.7, "298 K": 18.0, "600 K": 31.8, "1000 K": 43.0}, "isochoric_heat_capacity_J_per_K_mol_atoms": {"50 K": 2.7, "100 K": 7.2, "200 K": 14.0, "298 K": 17.6, "600 K": 21.2, "1000 K": 22.5}, "isochoric_specific_heat_at_298_K_J_per_g_K": 0.351, "mean_on_site_force_constant_N_per_m": {"Er": 270, "O": 281, "H": 285}, "rms_displacement_along_one_axis_at_298_K_Å": {"Er": 0.062, "O": 0.081, "H": 0.222}, "rms_displacement_along_one_axis_at_0_K_Å": {"Er": 0.029, "O": 0.056, "H": 0.165}, "rms_displacement_by_axis_at_298_K_Å": {"Er": {"a": 0.066, "b": 0.06, "c": 0.062}, "O": {"a": 0.076, "b": 0.088, "c": 0.078}, "H": {"a": 0.105, "b": 0.303, "c": 0.208}}}, "ground_state": {"method": "r²SCAN", "program": "our DFT code", "energy_above_hull_meV_per_atom": 0, "magnetic_order_without_4f_moments": "none"}, "notes_on_the_results": {"notes": ["The zone's boundary is listed only where a wave doubles the cell. The softest mode there has 89% of its kinetic energy on Er and 11% on O, and moves the atoms mostly along b."]}, "run_times": {"this_property": ["Our DFT code, r²SCAN single point, 65 runs: from 9 s (8 atoms, 128 k-points) to 28 s (16 atoms, 64 k-points) on 4 vCPUs (AMD EPYC), summing to 21 min.", "Our DFT code, r²SCAN single point, 76 runs (32 atoms, 32 k-points): 11 to 22 s each on 16 vCPUs (AMD EPYC), summing to 18 min.", "Our DFT code, r²SCAN DFPT permittivity and Born charges with their ground state (8 atoms, 96 k-points, 128-point k-mesh for the field's response in a reduced basis, 384-point k-mesh for the sum of the electric susceptibility): 38 s on 16 vCPUs (AMD EPYC).", "phonopy, phonon spectrum and thermal properties from given force constants (8 atoms): 3 s on 4 vCPUs (AMD EPYC).", "phonopy, phonon density of states from given force constants (8 atoms): 2 s on 4 vCPUs (AMD EPYC).", "phonopy, phonon dispersion from given force constants (8 atoms): 1 s on 4 vCPUs (AMD EPYC).", "Together these used 6.3 vCPU-hours."]}}